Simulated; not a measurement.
{"formula": "C13H14O5", "space_group": "P2_1", "property": "band gap", "method": {"name": "HSE06, without phonons or spin–orbit coupling, but for the values that name the coupling", "program": "dft", "known_error": "In our tests on crystals of molecules or rare-gas atoms, HSE06's gap was 2 to 4.6 eV narrower than our G₀W₀'s and 3.8 narrower than one measured band gap, though 0.3 above one edge of absorption."}, "notes": ["HSE06's band edges were sought on its k-mesh, at points where the ground state's bands lie at or near their edges, and where its own levels pointed to a narrower gap. So a place that symmetry doesn't fix is usually taken from those bands, and is only rough.", "Coordinates of k are in the reciprocal axes of the conventional cell."], "values": {"band_gap_eV": 5.28, "gap_type": "indirect", "valence_top_at": "zone-boundary point k = (0.5, 0, 0)", "conduction_bottom_at": "zone-boundary point k = (0, 0, 0.5)", "least_direct_gap_eV": 5.36, "least_direct_gap_at": "near k = (0.33, 0, 0)", "band_gap_with_spin_orbit_eV": 5.28}, "structure": {"cell": {"a": 6.155, "b": 7.005, "c": 12.614, "beta": 95.65}, "sites": [["C", "2a", 0.0079, -0.0226, 0.4447], ["C", "2a", 0.0384, 0.5929, 0.6445], ["C", "2a", 0.0784, 0.3265, 0.2218], ["C", "2a", 0.1258, 0.2023, 0.3175], ["C", "2a", 0.1373, 0.6064, 0.1458], ["C", "2a", 0.2188, 0.9716, 0.4952], ["C", "2a", 0.2381, 0.8051, 0.1605], ["C", "2a", 0.2741, 0.4586, 0.092], ["C", "2a", 0.3379, 0.1944, 0.3676], ["C", "2a", 0.3844, 0.0789, 0.4564], ["C", "2a", 0.408, 0.1862, 0.74], ["C", "2a", 0.4871, 0.7988, 0.1648], ["C", "2a", 0.4818, 0, 0.8894], ["H", "2a", 0.0243, 0.1215, 0.8985], ["H", "2a", 0.0895, 0.8067, 0.8148], ["H", "2a", 0.119, 0.3916, 0.5251], ["H", "2a", 0.2025, 0.599, 0.6849], ["H", "2a", 0.1851, 0.0498, 0.0881], ["H", "2a", 0.193, 0.8623, 0.2363], ["H", "2a", 0.2248, 0.448, 0.0068], ["H", "2a", 0.2531, 0.8843, 0.5657], ["H", "2a", 0.2401, 0.231, 0.7163], ["H", "2a", 0.3863, 0.9023, 0.9336], ["H", "2a", 0.4477, 0.443, 0.8416], ["H", "2a", 0.4623, 0.2799, 0.335], ["H", "2a", 0.451, 0.5731, 0.504], ["H", "2a", 0.4961, 0.6922, 0.3283], ["O", "2a", 0.1151, 0.5197, 0.247], ["O", "2a", 0.1474, 0.9161, 0.0733], ["O", "2a", 0.2261, 0.283, 0.143], ["O", "2a", 0.4038, 0.9943, 0.7796], ["O", "2a", 0.448, 0.1889, 0.9233]], "relaxed_in": "r²SCAN+rVV10", "starting_structure": "a measured one from the Crystallography Open Database"}, "ground_state": {"method": "r²SCAN+rVV10", "program": "dft", "energy_above_hull_meV_per_atom": 249, "band_gap_eV": 4.1, "magnetic_order": "none"}, "notes_on_the_results": {"notes": ["Spin–orbit coupling doesn't change the gap in r²SCAN on this structure, and so is taken not to change HSE06's.", "The remaining notes are on the crystal's structure and ground state.", "Its volume ends 7% smaller than in the measured structure from which it began. The calculation leaves out thermal and zero-point expansion."]}, "run_times": {"this_property": ["HSE06 single point with band energies (64 atoms, 12 k-points, bands at 8 k-points): 54 s on 16 vCPUs (Intel Xeon).", "r²SCAN single point, 2 runs (64 atoms): 13 s (24 k-points) and 18 s (72 k-points) on 16 vCPUs.", "r²SCAN single point with band energies, 2 runs (64 atoms, 24 k-points): 14 s (bands at 30 k-points) and 49 s (bands at 56 k-points) on 16 vCPUs.", "r²SCAN+SOC single point with band energies (64 atoms, 24 k-points, with a search for the band edges over many further k-points): 3.1 min on 16 vCPUs (Intel Xeon).", "Together these used 89 vCPU-minutes.", "Of these, the runs added for a study of the band edges with spin–orbit coupling (methods run: r²SCAN, r²SCAN+SOC) used 75 vCPU-minutes.", "A calculation may also rest on runs that weren't added for it."]}}